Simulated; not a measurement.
{"material": "amorphous Si₆₆Zr₁₉La₁₅ oxynitride with 31% N", "nominal_atomic_percent": {"La": 5.62, "N": 19.38, "O": 43.13, "Si": 24.75, "Zr": 7.13}, "how_its_cells_were_made": "The learned potential PET-MAD-S 1.6 cooled 6 melts of about 101 atoms (starting temperature 3900 to 4100 K) at 86 to 91 K/ps, with its pressure corrected to DFT's, to 45% of their starting temperature, and then to 300 K in a few ps. VASP, in r²SCAN+rVV10 without spin, then relaxed each glass's atoms and volume at 0 K. Springs kept the hot anions from pairing. So fast a quench leaves more disorder than a real glass has, and the composition may really crystallise or unmix.", "cell": "Number 6 of 6. One cell's values scatter about the glass's.", "atoms_in_the_cell": {"La": 5, "N": 19, "O": 43, "Si": 25, "Zr": 7}, "structure": {"method": "A learned potential's quench, last relaxed in r²SCAN+rVV10 by our DFT code.", "cubic_cell_side_angstrom": 10.845, "positions_angstrom": {"La": [[7.42, 3.92, 3.41], [1.26, 10.59, 0.9], [7.33, 1.44, 0.38], [9.26, 0.71, 4.07], [8.85, 8.13, 9.58]], "N": [[8.39, 8.12, 4.7], [5.43, 7.85, 4.79], [2.5, 3.23, 6.43], [4.61, 10.76, 3.63], [8.98, 2.24, 2.15], [8.4, 8.68, 1.12], [10.39, 7.28, 2.87], [2.87, 8.78, 1.5], [9.56, 5.67, 5.21], [5.57, 8.31, 1.83], [6.87, 2.08, 6.99], [6.93, 1.42, 4.39], [8.29, 7.33, 7.33], [3.49, 0.6, 0.24], [5.57, 1.82, 1.92], [5.44, 3.55, 4.72], [8.06, 0.17, 9.08], [4.47, 1.21, 6.1], [5.03, 5.3, 10.02]], "O": [[7.0, 5.85, 5.35], [2.86, 4.13, 3.81], [1.75, 3.8, 9.95], [2.24, 6.13, 7.98], [10.03, 1.37, 10.59], [7.11, 3.64, 9.51], [3.28, 3.19, 1.2], [8.08, 4.61, 7.37], [0.23, 8.43, 0.76], [5.9, 7.71, 10.13], [5.11, 6.88, 7.57], [4.74, 10.48, 8.9], [4.9, 5.4, 2.73], [2.44, 1.61, 4.23], [10.84, 4.35, 7.09], [9.04, 3.07, 5.62], [3.1, 7.95, 6.34], [5.12, 2.47, 10.31], [0.51, 3.53, 4.56], [9.33, 2.41, 8.21], [7.27, 6.46, 2.88], [3.56, 7.66, 9.62], [4.02, 5.69, 5.4], [6.93, 9.61, 6.59], [7.95, 6.13, 10.49], [0.73, 2.88, 1.29], [7.17, 10.54, 2.58], [2.29, 9.92, 9.53], [1.32, 9.48, 6.82], [10.35, 10.06, 2.56], [0.09, 0.75, 5.7], [9.42, 3.87, 10.8], [0.33, 7.9, 5.34], [2.9, 1.49, 8.38], [6.24, 10.18, 0.26], [0.15, 7.8, 8.96], [7.06, 4.33, 1.11], [2.6, 9.94, 4.76], [4.63, 3.42, 8.01], [2.35, 7.68, 3.9], [10.78, 0.2, 8.4], [9.47, 9.72, 6.62], [1.77, 5.41, 1.24]], "Si": [[5.92, 2.17, 5.52], [0.03, 10.51, 6.84], [3.68, 2.33, 7.18], [4.51, 7.07, 6.04], [2.08, 3.12, 4.79], [7.96, 4.55, 10.61], [6.93, 7.17, 4.32], [4.36, 4.7, 4.14], [3.51, 0.5, 4.75], [1.86, 8.54, 5.34], [10.01, 2.66, 0.92], [3.34, 0.33, 9.4], [9.52, 1.02, 9.02], [4.3, 1.99, 0.85], [10.3, 4.19, 5.59], [8.25, 8.68, 6.34], [8.26, 3.01, 7.13], [8.24, 5.93, 6.44], [6.0, 0.76, 3.16], [5.42, 3.8, 9.41], [1.91, 3.89, 0.7], [6.93, 9.32, 1.49], [9.94, 7.21, 4.48], [4.9, 6.77, 9.19], [9.87, 8.61, 1.92]], "Zr": [[6.47, 0.18, 7.84], [4.12, 8.77, 3.32], [1.69, 4.34, 8.04], [1.89, 8.08, 8.37], [6.06, 6.26, 1.16], [1.51, 7.22, 2.0], [4.4, 9.14, 0.07]]}}, "density": {"method": "The volume that VASP's r²SCAN+rVV10 gave after the learned potential's quench.", "known_error": "It was 4% from the measured density (root mean square) in 45 oxide glasses and dense films.", "g_per_cm3": 3.89}, "thermal_conductivity": {"method": "Calculated by the harmonic theory of Allen and Feldman, in r²SCAN+rVV10 without spin, by our plane-wave PAW DFT code. That relaxed the cell's atoms again at its volume, to 0.003 eV/Å, and found its force constants by perturbation theory, at 500 eV and Γ. They were interpolated to 4×4×4 wavevectors, with the long-ranged forces of the Born charges. A mode's diffusivity sums its couplings to the others by the heat flux, and we gave that sum's delta function a Gaussian's standard deviation of 1.5 meV, which is four spacings of the lower half of the modes. The modes have Bose–Einstein statistics, and the structure is frozen at every temperature. Anharmonicity, the long free paths of sound waves, any electrons' heat and a film's interfaces are left out.", "known_error": "It usually reads low, and it failed its check on films. For about 55 bulk oxide glasses at room temperature, it gave a median 0.8 of the measured value, and 0.65 to 1.1 for eight in ten. About a quarter of those were measured as diffusivities, which we multiplied by our own heat capacities. For 19 oxide and nitride films the median was 0.8 too, but that range was 0.5 to 1.6, and it predicted the changes between one laboratory's films no better than assuming none. In–Zn and In–Ga–Zn oxides read 0.45 to 0.75, and no oxide of Hf or Zr could be checked. Other temperatures are nearly unchecked, and the cold values can be much lower still, as Si₃N₄'s was at 100 K.", "at_300_k_w_per_m_k": 0.787, "along_x_y_and_z_at_300_k_w_per_m_k": [0.82, 0.806, 0.737], "by_temperature_w_per_m_k": {"100 K": 0.367, "150 K": 0.522, "200 K": 0.637, "250 K": 0.722, "300 K": 0.787, "400 K": 0.876, "500 K": 0.931, "600 K": 0.966}}, "dielectric_response": {"method": "Perturbation theory in r²SCAN+rVV10 by our DFT code, on a shifted 2×2×2 mesh, with the ions' part from the harmonic modes at Γ. One soft mode can dominate that part in a cell.", "known_error": "These weren't themselves checked against measurements. In 356 oxide cells both constants were a median 2% above those of a method in VASP, whose static constant erred by about 25% against measured oxides. That one was 1.6 to 1.8 times too high for five of nine films with much La or Zr, and only 0.4 to 0.6 of the four highest measured constants, those of Nb₂O₅, SrTa₂O₆, LaLuO₃ and a bismuth borate.", "electronic_dielectric_constant": 3.63, "static_dielectric_constant": 11.4, "mean_born_charges_e": {"La": 3.98, "N": -2.48, "O": -2.05, "Si": 3.36, "Zr": 4.46}}, "run_times": ["r²SCAN+rVV10 relaxation, perturbation theory with a field and Allen–Feldman sums in our DFT code (99 atoms): 494 s on 16 vCPUs (AMD EPYC)."]}